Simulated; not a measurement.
{"film": "amorphous In–Ga–Zn oxide (In:Ga:Zn = 2:3:1)", "defect": "an oxygen vacancy", "method": "Plane-wave PAW DFT in VASP 6.6.1, with the potentials In_d, Ga_d_GW, Zn, O and H, at 450 eV, in a periodic amorphous cell of about 72 metal atoms, made self-consistent at the one k-point (¼, ¼, ¼). Each run begins with a rough one in PBEsol, which in a charged cell gives a BRMIX warning, as it starts from neutral atoms. Every run is a single point at a structure that r²SCAN relaxed in our DFT code, in a cell that a learned potential had quenched. A defect's structure is a minimum from a search about one site. It needn't be the lowest there, nor its charge the stable one. The cell has one defect for about 100 O, and a uniform background cancels any charge. Its O are matched to the perfect film's by the least movement, which also names any vacant site, and a distance from the defect is from the nearest of that site and its H. r²SCAN and LAK are meta-GGAs, and HSE06 is a screened hybrid. A shift is a core electron's binding energy, as XPS sees it, less its element's mean in the perfect cell. An initial-state shift has no hole, and is that of the depth of r²SCAN's 1s level, for the metals too. A shift with the hole comes from the cost in total energy of taking an electron from one atom's O 1s, In 3d, Ga 2p or Zn 2p shell and out of the cell, while the valence electrons relax, without spin, and the atoms and the other core electrons are held. That cost less the 1s level's depth is set against its mean over eight O, or two atoms of that metal, drawn at random from the perfect cell, and the difference is added to the initial-state shift. A defect's cell is aligned with the perfect one on the levels of the half of the atoms that lie furthest from the defect. The atoms described are any hydroxyl's O, the nearest metal to any H on metal and, where electrons are trapped, the nearby metal or pair of metals whose spheres gain most s electrons in r²SCAN. Beside an H, those must also match the metals that hold the electrons in our DFT code. If that leaves no O or no metal, the most changed one is added, which is that within 4 Å whose 1s level the defect moves most, up or down. In, Ga and Zn count as bonded to O within 2.65, 2.35 and 2.5 Å, and to H within 2.45, 2.2 and 2.25, and H to O within 1.3.", "film's_making": "The film is modelled by 8 cubic, periodic and stoichiometric cells of 174 atoms, with no surface and no hydrogen of their own. A learned potential cooled each from a melt, at 10 K/ps from 1,900 to 700 K, at no pressure. r²SCAN relaxed the cells to zero pressure, though a cube keeps a shear stress of about 1 GPa, and aged them: it put a vacancy (neutral, and +2) or a proton at each O, or a hydride beside each metal atom, relaxed, undid that and relaxed again, and kept any form that was over 0.04 eV lower with no O–O or metal–metal bond. A wider search can still find lower ones. A sputtered or ALD film isn't made so, and its structure may differ.", "known_errors": "An initial-state shift can have the wrong sign beside a defect: in our first 450 or so defects, r²SCAN's hole added 0.4 to 1.0 eV at a hydroxyl, and took 0.3 to 1.0 eV from a metal with trapped electrons, 0.2 ± 0.1 from a hydride's metal and 0.1 ± 0.2 from an O beside a vacancy. Beside a charged defect that was alone, with no free carriers, the shifts would be roughly 0.2 eV higher for each positive charge and lower for each negative one, which can be 100% of them, and that isn't added. The few drawn atoms leave the zero of the shifts with a hole unsure by about 0.04 eV, or 8% of a shift of 0.5 eV. In five defects' cells, a cutoff of 600 eV or four k-points moved r²SCAN's shifts by at most 0.01 eV, or 2% of their mean size. Between gases, such shifts were within about 5% of those of PySCF with all electrons, though each metal had only two or three gases. No larger cell was tried, and no second code has repeated a film.", "lab_check": "Against hydroxyls' measured O 1s shifts in eight crystalline hydroxides and oxyhydroxides, r²SCAN's were 14% (0.16 eV) off on average, mostly too small, which passes our bar of 25%. LAK's and HSE06's were 12% off. In amorphous InGaZnO₄, ZnGa₂O₄ and ZnAl₂O₄, seven separations of O 1s from a metal's line, less the same in that metal's own oxide, were 92% (0.23 eV) off in r²SCAN, which misses that bar, though the sources themselves scatter by 0.1 to 0.3 eV. The shifts of metal–metal bonds in GaSe and InSe had the right sign and were 33% too small, but are too few for a test. No shift at a vacancy or a hydride was checked.", "series": "XPS shifts: oxygen vacancies in amorphous In–Ga–Zn oxide (In:Ga:Zn = 2:3:1)", "cell": {"name": "cell 7, site 160", "atoms_with_no_defect": "In24 Ga36 Zn12 O102", "side_Å": 12.98, "film's_density_g/cm³": 5.81}, "charge": "+2", "metals_about_the_vacant_site_in_the_perfect_film": "In2GaZn", "atoms_within_4_Å_of_the_defect_or_described_below,_by_their_numbers_in_this_cell,_xyz_in_Å": "the vacant site: 0.00 0.00 0.00; O 139: 1.45 -0.56 1.11; In 18: -0.06 0.20 2.27; O 128: -0.19 -0.56 -2.51; In 7: -1.58 -1.72 -1.23; Zn 60: -0.18 1.34 -2.30; Ga 39: 2.68 0.52 0.33; O 141: -2.06 0.44 1.82; O 82: -0.44 -2.77 0.36; O 134: -2.54 0.23 -1.26; O 156: 0.12 2.78 -1.03; O 94: 2.71 0.20 -1.52; O 122: -0.28 2.65 1.85; O 157: 2.35 2.21 0.93; In 16: 1.55 -2.69 1.34; Ga 42: 0.91 3.29 0.55; O 158: -0.12 -1.97 2.94; In 1: 1.86 -0.98 -3.03; O 137: -3.15 -1.98 0.31; In 5: -3.70 0.06 0.48; Zn 66: -2.32 2.59 1.45; In 22: -1.92 -2.80 1.99", "atoms": [{"line": "O 1s of atom 139", "is": "the most changed O within 4 Å", "neighbours_(and_how_many_O_each_metal_has)": "Ga at 1.82 Å (4 O), In at 2.05 Å (5 O), In at 2.15 Å (6 O)", "from_the_defect_Å": 1.91, "in_the_perfect_film": "Ga at 1.85 Å (4 O), In at 2.09 Å (5 O), In at 2.14 Å (5 O)", "moved_from_there_Å": 0.75, "initial-state_shift_in_r²SCAN_eV": 0.77, "of_which_the_change_from_the_perfect_film_eV": 0.78, "shift_with_the_hole_eV": {"r²SCAN": 0.78, "LAK": 0.79, "HSE06": 0.84}}, {"line": "In 3d of atom 18", "is": "the most changed metal within 4 Å", "neighbours": "O at 2.05, 2.05, 2.14, 2.27 and 2.50 Å; nearest metal Ga at 3.12 Å", "from_the_defect_Å": 2.28, "in_the_perfect_film": "O at 2.09, 2.14, 2.16, 2.17 and 2.23 Å; nearest metal Ga at 2.83 Å", "moved_from_there_Å": 0.37, "initial-state_shift_in_r²SCAN_eV": 1.04, "of_which_the_change_from_the_perfect_film_eV": 0.5, "shift_with_the_hole_eV": {"r²SCAN": 0.95, "LAK": 0.96, "HSE06": 1.02}}], "other_atoms_within_4_Å": {"columns": "the atom (and its neighbours), its distance from the defect in Å, its initial-state shift in r²SCAN, and the change in that from the perfect film, in eV", "rows": ["O 128 (In3Zn) 2.58 0.59 0.33", "In 7 (6 O) 2.64 0.68 0.01", "Zn 60 (4 O, was 5 O) 2.67 0.59 0.38", "Ga 39 (4 O) 2.75 0.26 0.12", "O 141 (In3Zn) 2.78 0.28 0.18", "O 82 (In4) 2.83 0.23 0.08", "O 134 (In3, was In3Zn) 2.85 -0.13 -0.21", "O 156 (Ga2Zn) 2.97 0.17 0.15", "O 94 (InGa2) 3.11 0.30 -0.27", "O 122 (InGa2Zn, was Ga2Zn) 3.25 0.43 0.64", "O 157 (InGa2) 3.36 0.28 0.11", "In 16 (6 O, was 5 O) 3.38 0.41 0.23", "Ga 42 (4 O) 3.46 0.01 0.28", "O 158 (In3Ga, was In2Ga) 3.54 0.59 0.23", "In 1 (5 O) 3.68 0.04 -0.15", "O 137 (In4) 3.73 -0.10 -0.16", "In 5 (5 O) 3.74 -0.15 -0.10", "Zn 66 (5 O) 3.76 0.29 0.22", "In 22 (6 O) 3.94 0.31 0.09"]}, "initial-state_shifts_in_r²SCAN_of_the_cell's_101_O": {"mean_change_from_the_perfect_film_of_the_11_within_4_Å_eV": 0.17, "greatest_eV": {"here": 1.14, "at_the_same_sites_in_the_perfect_film": 0.7}, "number_over_+0.8_eV": {"here": 2, "at_the_same_sites_in_the_perfect_film": 0}}, "rough_addition_to_the_shifts_beside_the_defect_if_it_were_alone,_with_no_background_or_free_carriers,_as_a_point_charge_in_the_film's_calculated_static_permittivity_eV": 0.4, "mean_seconds_for_one_hole_on_16_vCPUs,_with_the_last_two_starting_from_r²SCAN's_orbitals": {"the start in PBEsol": 210, "r²SCAN": 329, "LAK": 415, "HSE06": 2538}, "run_times": ["r²SCAN ground state, with core levels and field gradients, in VASP, 2 runs (173 to 174 atoms): 748 to 1,035 s each on 16 vCPUs (AMD EPYC, Intel Xeon).", "single points with a core hole in r²SCAN, then LAK, then HSE06, in VASP, 2 runs (173 atoms): 3,420 to 3,565 s each on 16 vCPUs (AMD EPYC, Intel Xeon).", "LAK ground state, with core levels and field gradients, in VASP (173 atoms): 870 s on 16 vCPUs (AMD EPYC).", "HSE06 ground state, with core levels and field gradients, in VASP (173 atoms): 3,453 s on 16 vCPUs (AMD EPYC)."]}